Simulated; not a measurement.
{"formula": "RaIn2Po4", "space_group": "I422", "property": "relaxed structure and formation energy", "method": {"name": "r²SCAN+rVV10", "program": "our DFT code", "known_error": "On compounds with a large volume per atom in our tests, it missed measured formation enthalpies by 0.06 eV per atom and volumes by 1.7% on average."}, "notes": ["A learned potential took the relaxation's first steps, and DFT finished it. No distortion of lower symmetry was looked for, except any that an order of spins or orbitals brings, so the crystal may be unstable against one.", "The hull is built from a list of measured and predicted phases of these elements, in the same method. Most of those were relaxed by a learned potential and then loosely by DFT, which in a few left the potential's cell as it was.", "Without spin–orbit coupling, which lowers free atoms of Tl, Pb, Bi and Po, the cohesive energy is too high.", "The density takes Po's mass number as 209.", "The formation energy is relative to bcc Ra, fcc In and simple cubic Po.", "Nearly all the compounds of Po and Ra from which the hull is built are copies of like elements' compounds, so a missing competing phase is likelier than usual.", "Polonium and radium have no stable isotopes, so this crystal is radioactive.", "Without spin–orbit coupling, the gap in r²SCAN+rVV10 of a compound of Pb, Bi or Po can be far wider than the real one, as it is in PbTe and Bi₂Te₃.", "With spin–orbit coupling a gap in r²SCAN+rVV10 is usually too narrow, so it needn't be nearer the real one than the gap without."], "caution": "Some of these results are doubtful; see the notes after them.", "values": {"formation_energy_eV_per_atom": -0.726, "energy_above_hull_meV_per_atom": 9, "cohesive_energy_eV_per_atom": 3.12, "band_gap_eV": 0.58, "gap_is_direct": false, "least_direct_gap_eV": 1.09, "density_g_per_cm3": 7.44, "volume_Å3_per_atom": 41.2, "magnetic_order": "none", "formation_energy_with_spin_orbit_eV_per_atom": -0.649, "band_gap_with_spin_orbit_eV": 0.0, "states_at_fermi_level_with_spin_orbit_per_eV_per_atom": 0.003, "dimensions_of_bonding": 3, "is_polar": false, "nearest_neighbours_Å": {"In–Po": 2.91, "Ra–Po": 3.74}, "neighbours": {"Ra": "8 Po at 3.74 Å", "In": "4 Po at 2.91 Å [tetrahedron, angles 103 to 113°]", "Po": "2 In at 2.91 Å (77° apart) and 2 Ra at 3.74 Å"}, "shortest_distances_of_other_pairs_Å": {"In–In": 3.63}, "lowest_mixture_of_other_formulas": [{"formula": "In7Po10", "space_group": "R32", "share_of_atoms": 0.607, "formation_energy_eV_per_atom": -0.267, "structure_is_by_analogy": true}, {"formula": "Ra2InPo4", "space_group": "P-1", "share_of_atoms": 0.25, "formation_energy_eV_per_atom": -1.105, "structure_is_by_analogy": true}, {"formula": "RaPo", "space_group": "Fm-3m", "share_of_atoms": 0.143, "formation_energy_eV_per_atom": -1.755, "structure_is_by_analogy": true}], "energy_above_that_mixture_meV_per_atom": -37}, "structure": {"cell": {"a": 8.917, "c": 7.254}, "sites": [["Ra", "2a", 0, 0, 0], ["In", "4c", 0, 0.5, 0], ["Po", "8j", 0.3193, 0.8193, 0.25]], "relaxed_in": "r²SCAN+rVV10", "before_relaxation": {"source": "a guess, made by putting other elements into another crystal's structure, with its cell estimated from like compounds, by learned potentials and a fit to DFT's volumes", "space_group": "I422", "cell": {"a": 9.033, "c": 7.464}, "sites": [["Ra", "2a", 0, 0, 0], ["In", "4c", 0, 0.5, 0], ["Po", "8j", 0.3227, 0.8227, 0.25]]}}, "notes_on_the_results": {"notes": ["The values with spin–orbit coupling rest on a further run, with no atom moved. All the others leave it out. In our tests on six compounds, our DFT code and VASP differed by 0.01 eV per atom on average in the coupling's effect on the formation energy. The states at the Fermi level that it has with the coupling are averaged over about 0.1 eV, and the mesh of k-points doesn't resolve so few.", "With a gap as narrow as this crystal's, r²SCAN+rVV10 can put the wrong valley lowest, as it does in Ge.", "The crystal lies 9 meV per atom above another structure of this formula, one built by analogy with a form of BaAl₂Te₄, in space group P4/nbm. That structure has a formation energy of −0.735 eV per atom and 41.4 Å³ per atom, and is listed with 14 atoms in its primitive cell. On its own mesh of k-points, that structure's gap is 0.6 eV in r²SCAN+rVV10 (a full calculation, which looks between those k-points, may find it up to 1 eV narrower, or closed).", "The relaxed crystal is itself among the listed phases, one built by analogy with a form of BaIn₂Te₄.", "No moments survive from a start with parallel spins.", "The band gap is indirect, from Γ to the zone-boundary point k = (1, 0, 0). The least direct gap lies at the zone-boundary point k = (1, 0, 0). Here k is in the reciprocal axes of the conventional cell.", "With spin–orbit coupling any gap is at most 0.04 eV."]}, "run_times": {"relaxation_and_ground_state": ["The learned potential PET-MAD, first guess at the structure, which DFT may not use (7 atoms): 10 s on 4 vCPUs (Intel Xeon).", "Our DFT code, r²SCAN+rVV10 single point, 2 runs (7 atoms): 28 s (32 k-points, spin-polarised) and 31 s (45 k-points) on 4 vCPUs.", "Our DFT code, r²SCAN+rVV10 relaxation (7 atoms, 4×4×4 k-mesh, 13 steps): 5.9 min on 4 vCPUs (Intel Xeon).", "Our DFT code, r²SCAN+rVV10 relaxation (7 atoms, 5×5×5 k-mesh, 6 steps): 64 s on 16 vCPUs (Intel Xeon).", "Our DFT code, r²SCAN+rVV10 single point with band energies, 2 runs (7 atoms, 96 k-points): 44 s (bands at 51 k-points) and 46 s (bands at 6 k-points) on 4 vCPUs (Intel Xeon).", "Our DFT code, r²SCAN+rVV10+SOC single point with band energies (7 atoms, 45 k-points, bands at 10 k-points): 66 s on 16 vCPUs (Intel Xeon).", "Our DFT code, r²SCAN+rVV10+SOC single point with density of states (7 atoms, 4×4×4 k-mesh, 8×8×8 k-mesh for the density of states): 1.9 min on 16 vCPUs (Intel Xeon).", "Together these used 99 vCPU-minutes."]}}